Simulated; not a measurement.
{"formula": "MgMnPt4Ga2", "space_group": "C2/m", "property": "magnetocrystalline anisotropy and orbital moments", "method": {"name": "r²SCAN with spin–orbit coupling, in the projected form, by second variation, summed by tetrahedra", "program": "dft", "known_error": "On 20 ferromagnetic metals in our tests, given their measured structures and orders, it had the measured easy direction for 16 and the anisotropy constant within a factor of two for 10, but another order can reverse its sign. r²SCAN has no unique form for spins that can tilt. On 60 random magnets with small cells, in the DFT code but with smearing, older PAW data and coarser k-meshes, the spin–orbit part in its multicollinear form, which we trust less, differed from the projected form's by a median of 21%, and had the other sign for 6. In the projected form, second variation came within 10% of self-consistent runs for 56 of the 58 of those that had both."}, "notes": ["The anisotropy field is 2K/M, the magnetic hardness is √(K/μ₀M²), and the bound on the energy product is for a coercivity as large as that field.", "With so heavy an element, second variation can be a third off a self-consistent result.", "An element's sites are numbered as they come in the structure.", "The remaining notes are on the crystal's structure and ground state.", "r²SCAN can give a metal moments that are too large, or that the real one lacks, and can choose the wrong order."], "values": {"anisotropy_constant_MJ_per_m3": 1.15, "anisotropy_energy_meV_per_magnetic_atom": 0.86, "easy_axis": "[0.19 0 1]", "hard_axis": "b", "direction_is_clear_of_the_k_point_error": true, "anisotropy_field_T": 6.8, "magnetic_hardness_parameter": 2.84, "bound_on_the_energy_product_kJ_per_m3": 36, "spin_magnetisation_T": 0.42, "orbital_moments_μB": {"spins along [0.19 0 1]": {"Mn": 0.026, "Pt1": 0.013, "Pt2": 0.008}, "spins along [1 0 0.03]": {"Mn": 0.025, "Pt1": 0.015, "Pt2": 0.005}}}, "structure": {"cell": {"a": 7.315, "b": 4.567, "c": 7.314, "beta": 102.64}, "sites": [["Mg", "2a", 0, 0, 0], ["Mn", "2d", 0, 0.5, 0.5], ["Pt", "4i", 0.1264, 0, 0.378], ["Pt", "4i", 0.3761, 0, 0.1281], ["Ga", "4i", 0.2524, 0, 0.751]], "relaxed_in": "r²SCAN", "starting_structure": "a calculated one from the Alexandria database"}, "ground_state": {"method": "r²SCAN", "program": "dft", "energy_above_hull_meV_per_atom": 58, "magnetic_order": "ferromagnetic"}, "notes_on_the_results": {"notes": ["Spin–orbit coupling is added to the collinear state by second variation. In r²SCAN the spin moments within atomic spheres are Mn 4.01, Pt1 0.10, Pt2 0.05 μB.", "The easiest direction is [0.19 0 1]. Spins along [1 0 0.03] cost 0.86 meV per magnetic atom more, and along b, the hardest, 1.44. The barrier between the first two is K = 1.15 MJ/m³, to within about 0.11 from the k-points and how they are summed.", "In meV per magnetic atom, the energy along [1 0 0.03] less that along [0.19 0 1] is made of +0.87 from spin–orbit coupling in second variation with smearing, +0.03 from removing the smearing and −0.04 from the dipolar fields between the atoms (without a sample's shape). Half the change in each element's spin–orbit energy is Mg +0.00, Mn −0.04, Pt +0.93, Ga −0.02. That splits what two elements cause together equally between them, and would add up to the first part if second order were exact.", "Orbital moments are means over a site's atoms, projected on orthogonalised (Löwdin) atomic orbitals, in second variation, and positive where parallel to the atom's spin.", "The dipolar part is summed over the spin density of the run without spin–orbit coupling. It leaves out each atom's field on itself, taking an atom to be all the points that lie nearest to it.", "In its projected form, r²SCAN sees the spin density only along the direction that is being tested, so a tilt of the spins away from that direction has no exchange field.", "The finest k-mesh has 4,320 points. The directions' energies are summed on it by tetrahedra, which have no smearing but converge more slowly with the k-mesh. The density, the spin and orbital moments and the elements' shares have a Gaussian smearing of 0.1 eV. The PAW data and the cutoff, of 627 eV, are the defaults of the DFT code.", "The anisotropy is for 0 K, and includes the dipolar energy. We haven't tested the orbital moments against measurements. The anisotropy belongs to the distorted crystal, and can be quite different in space group R-3m, with which the relaxation began.", "The remaining notes are on the crystal's structure and ground state.", "The crystal's relaxation began in space group R-3m with 8 atoms in the primitive cell, and didn't keep that symmetry."]}, "run_times": {"this_property": ["r²SCAN single point (16 atoms, 160 k-points, spin-polarised): 1.8 min on 8 vCPUs (Intel Xeon).", "NumPy and SciPy, dipolar sum over the spin density: 6 s on 8 vCPUs (Intel Xeon).", "r²SCAN single point with force-theorem magnetic anisotropy, continued from the converged state, 2 runs (16 atoms, 160 k-points, spin-polarised): 14 min (1,280-point k-mesh for the non-self-consistent bands) and 27 min (4,320-point k-mesh for the non-self-consistent bands) on 8 vCPUs (Intel Xeon).", "Together these used 5.6 vCPU-hours."]}}